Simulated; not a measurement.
{"formula": "Hf6BSb2", "space_group": "P-62m", "property": "optical response and colour of a metal", "method": {"name": "r²SCAN", "program": "dft", "known_error": "In our tests on 21 metals, its reflectance near 633 nm missed the measured one by 4 percentage points in the median, but by 19 to 28 in copper, TiN and AuAl₂, and in an earlier test by 38 in VN."}, "notes": ["The spectrum is that of independent particles, without local fields or spin–orbit coupling. The free electrons' damping isn't calculated, but taken as 0.1 eV. The transitions between bands are smeared by 0.1 eV, and their lifetimes, which would smooth peaks and dips, are left out.", "A reflectance is a flat surface's at normal incidence, and the colour is that of its mirror reflection in daylight. They and ε are means over polarisations. The film is free-standing and has that mean ε, and the sunlight is AM1.5G. The sphere is far smaller than the wavelength, and a value for a range is a mean over photon energy. The dip is the lowest clear local minimum from 390 to 750 nm, and its place is only rough.", "The lowest plasmon is taken as the first energy at which ε₁ rises through zero with an ε₂ under 2, or under 5 if that zero is sharp. The strongest peak of energy loss can lie far higher. Over 8 eV ε₁ often grazes zero, so the plasmon can be many eV wide, and another zero could have counted. Its energy hasn't been tested against measurement."], "structure": {"cell": {"a": 7.457, "c": 3.683}, "sites": [["Hf", "3f", 0.3919, 0, 0], ["Hf", "3g", 0.7692, 0, 0.5], ["B", "1a", 0, 0, 0], ["Sb", "2d", "1/3", "2/3", 0.5]], "relaxed_in": "r²SCAN", "starting_structure": "a guess, made by putting other elements into another crystal's structure, and relaxing or resizing it with learned potentials"}, "values": {"unscreened_plasma_energy_of_free_electrons_eV": 2.42, "least_unscreened_plasma_energy_over_polarisations_eV": 1.18, "polarisation_of_plasmon_and_onset": "along c", "lowest_plasmon_eV": 18.02, "interband_onset_eV": null, "reflectance_percent": {"450 nm": 45, "550 nm": 53, "633 nm": 55, "650 nm": 55}, "permittivity_at_633_nm": {"ε1": 3.4, "ε2": 25}, "dip_in_reflectance": {"wavelength_nm": 390, "reflectance_percent": 38}, "interband_ε2": {"0.5 eV": 38, "0.75 eV": 28, "1 eV": 27, "1.25 eV": 31, "1.5 eV": 34, "2 eV": 24, "3 eV": 11, "5 eV": 8.3}, "colour_CIELAB": {"L*": 78, "a*": -1, "b*": 7, "C*": 7}, "sunlight_absorbed_by_an_opaque_piece_percent": 46, "daylight_through_a_10_nm_film_percent": 21, "width_of_hyperbolic_range_eV": 0.16, "absorption_of_a_small_sphere_in_water_um2_per_um3": {"400 to 700 nm": 15, "700 to 1350 nm": 3.7}, "mean_interband_ε2_from_800_to_2500_nm": 30}, "ground_state": {"method": "r²SCAN", "program": "dft", "energy_above_hull_meV_per_atom": 0, "magnetic_order": "none"}, "notes_on_the_results": {"notes": ["The free electrons' plasma energy is 2.42 eV (1.2 across c and 3.8 along c). The plasmon is given for light polarised along c, where the crystal conducts best. That polarisation's ε₁ first rises through zero at 0.81 eV, but with an ε₂ of 13 that is too damped to count as a plasmon. The lowest zero that is sharp, or has little loss, is the plasmon at 18.02 eV.", "Up to 8 eV, the mean ε₂ of the transitions between bands has local peaks of 34 at 1.4 eV and 17 at 4.3 eV. For light polarised along c, the ε₂ of the transitions between bands is already over 1 at 0.3 eV, the lowest energy that is looked at, so no onset is given. A clear window, in which it stays under 1 just above the plasmon, is looked for only where the plasmon lies under 5 eV.", "At 633 nm, depending on the polarisation, it reflects 57% across c and 52% along c, a contrast of 5 points.", "Between 0.5 and 5 eV, a small sphere of it in water absorbs with its most prominent peak at 3.00 eV, where its cross-section for each volume is 23 μm² per μm³ and ε is 2.0 + 10i for the polarisation that absorbs most. By 5 eV that cross-section has risen further, to 58. The sphere's plasmon needs ε₁ near −3.5 and a small ε₂.", "From 0.3 eV, the lowest energy that is looked at, to 0.46 eV the crystal is hyperbolic: ε₁ is negative for one polarisation and positive for another, and in both larger in size than ε₂. The loss matters least at 0.32 eV, where ε is 48 + 38i across c and −101 + 70i along c. Its upper end is set by the positive ε₁, and just beyond it ε is 44 + 45i across c."]}, "run_times": {"this_property": ["r²SCAN single point with independent-particle optics (9 atoms, 432 k-points, 177 bands, k·p interpolation between the k-points): 2.6 min on 4 vCPUs (Intel Xeon)."]}}